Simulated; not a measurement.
{"formula": "Pd3Ge4", "space_group": "R-3m", "property": "Bader charges", "method": {"name": "r²SCAN, with Bader's analysis of the density", "program": "our DFT code", "known_error": "In our tests on over 100 crystals, our DFT code's and VASP's mean charges of an element differed by 0.01 e in the median, and by about 0.3 e at most, in perchlorates, where our DFT code's match a calculation with all the electrons."}, "notes": ["Sites are numbered by element in the order of the structure's list, and are given only where an element's atoms differ by 0.05 e or more.", "A Bader charge is not an oxidation state: in a salt it's usually smaller, and in an alloy it also counts how the atoms share the space.", "Our own script averages the atoms' charges, and gives any maximum of the density on a bond between two like atoms of a non-metal or metalloid to those atoms.", "Electrons between the atoms, as in an electride, count as an atom's unless the density has a maximum there."], "values": {"mean_charges_e": {"Pd": -0.45, "Ge": 0.34}, "charges_of_unlike_sites_e": {"Pd1": -0.41, "Pd2": -0.47}, "mean_basin_volumes_Å3": {"Pd": 18.0, "Ge": 16.9}}, "structure": {"cell": {"a": 3.941, "c": 27.169}, "sites": [["Pd", "3a", 0, 0, 0], ["Pd", "6c", 0, 0, 0.0989], ["Ge", "6c", 0, 0, 0.1951], ["Ge", "6c", 0, 0, 0.3805]], "relaxed_in": "r²SCAN", "starting_structure": "a calculated one from the Alexandria database"}, "ground_state": {"method": "r²SCAN", "program": "our DFT code", "energy_above_hull_meV_per_atom": 125, "magnetic_order": "none"}, "run_times": {"this_property": ["Our DFT code, r²SCAN single point with Bader charges (7 atoms, 784 k-points): 32 s on 4 vCPUs (AMD EPYC)."]}}